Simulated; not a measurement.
{"formula": "Ta2Nb10InSn3", "space_group": "Pmmm", "property": "relaxed structure and formation energy", "method": {"name": "r²SCAN", "program": "dft", "known_error": "On alloys and other crystals with few anions or none in our tests, it missed measured formation enthalpies by 0.05 eV per atom and volumes by 1.5% on average. Its competing phases and elements may have used any of our builds. Put on one zero, their energies agreed within 0.13 meV per atom in nine of ten, but about one magnetic run in fifty ended in another state."}, "notes": ["A learned potential took the relaxation's first steps, and DFT finished it. No distortion of lower symmetry was looked for, except any that an order of spins or orbitals brings, so the crystal may be unstable against one.", "The values with spin–orbit coupling rest on a further run, with no atom moved. All the others leave it out.", "The hull is built from a list of measured and predicted phases of these elements, in the same method. Most of those were relaxed by a learned potential and then loosely by DFT, which in a few left the potential's cell as it was.", "In our tests the cohesive energies of 22 transition metals missed by 0.4 eV per atom on average, and a compound carries its elements' errors in proportion.", "The states at the Fermi level are averaged over about 0.1 eV.", "A label such as Nb1 counts that element's sites, in the structure's order.", "Our list of phases has no other structure of this formula, so none was compared.", "r²SCAN puts grey tin, the reference for Sn, about 0.1 eV per atom too far below white tin, the metal (against the real difference in Mehl et al., arXiv:2010.07168). So a metal's formation energy can be about 0.1 eV too high for each Sn atom, as our fit to measured intermetallics also finds, with a wide scatter. That changes its energy above the hull only where elemental Sn is a competing phase."], "values": {"formation_energy_eV_per_atom": -0.157, "energy_above_hull_meV_per_atom": 33, "cohesive_energy_eV_per_atom": 5.93, "band_gap_eV": 0.0, "states_at_fermi_level_per_eV_per_atom": 1.3, "unenhanced_sommerfeld_coefficient_mJ_per_K2_per_mol_of_atoms": 3.07, "density_g_per_cm3": 9.8, "volume_Å3_per_atom": 18.66, "magnetic_order": "none", "formation_energy_with_spin_orbit_eV_per_atom": -0.16, "band_gap_with_spin_orbit_eV": 0.0, "states_at_fermi_level_with_spin_orbit_per_eV_per_atom": 1.3, "dimensions_of_bonding": 3, "is_polar": false, "nearest_neighbours_Å": {"Nb–Nb": 2.55, "Ta–Ta": 2.68, "Nb–Sn": 2.95, "Ta–Sn": 2.95, "Nb–In": 2.96}, "neighbours": {"Ta": "2 Ta at 2.68 and 2.69 Å, 4 Sn (2 at 2.95 and 2 at 2.96 Å) and 8 Nb (4 at 3.20 and 4 at 3.24 Å)", "Nb1 and Nb3": "10 Nb (2 at 2.56 to 2.70 and 8 at 3.23 to 3.31 Å), 2 Sn at 2.96 to 2.97 Å and 2 In at 2.96 to 2.98 Å", "Nb2": "6 Nb (1 at 2.60, 1 at 2.68 and 4 at 3.29 Å), 4 Sn (2 at 2.96 and 2 at 2.98 Å) and 4 Ta at 3.24 Å", "Nb4": "8 Nb (2 at 2.55 to 2.74 and 6 at 3.23 to 3.31 Å), 3 Sn (1 at 2.95 and 2 at 2.97 Å), 1 In at 2.98 Å and 2 Ta at 3.20 Å", "In": "12 Nb (4 at 2.96 and 8 at 2.98 Å) [icosahedron]", "Sn1": "8 Nb (4 at 2.95 and 4 at 2.98 Å) and 4 Ta at 2.96 Å [icosahedron]", "Sn2": "2 Ta at 2.95 Å and 10 Nb (4 at 2.96 and 6 at 2.97 Å) [icosahedron]"}, "lowest_mixture_of_other_formulas": [{"formula": "Nb3Sn", "space_group": "Pm-3n", "share_of_atoms": 0.487, "formation_energy_eV_per_atom": -0.226, "structure_is_from": "the Materials Project"}, {"formula": "TaNb12Sn3", "space_group": "Pmmm", "share_of_atoms": 0.312, "formation_energy_eV_per_atom": -0.199, "structure_is_from": "Alexandria"}, {"formula": "Ta15Sn", "space_group": "Fm-3", "share_of_atoms": 0.113, "formation_energy_eV_per_atom": -0.055, "structure_is_from": "our own calculations"}, {"formula": "Nb2In5", "space_group": "P4/mbm", "share_of_atoms": 0.087, "formation_energy_eV_per_atom": -0.135, "structure_is_by_analogy": true}], "energy_above_that_mixture_meV_per_atom": 33}, "structure": {"cell": {"a": 5.286, "b": 5.371, "c": 10.516}, "sites": [["Ta", "2m", 0, 0.2504, 0], ["Nb", "2n", 0, 0.2513, 0.5], ["Nb", "2s", 0.5, 0, 0.1238], ["Nb", "2s", 0.5, 0, 0.3782], ["Nb", "4x", 0.2408, 0.5, 0.2483], ["In", "1h", 0.5, 0.5, 0.5], ["Sn", "1f", 0.5, 0.5, 0], ["Sn", "2q", 0, 0, 0.25]], "relaxed_in": "r²SCAN", "before_relaxation": {"source": "a calculated one, made by putting other elements into a structure from the Materials Project or the Crystallography Open Database and relaxing it with the learned potential PET-OMat", "space_group": "Pmmm", "cell": {"a": 5.298, "b": 5.395, "c": 10.621}, "sites": [["Ta", "2m", 0, 0.25, 0], ["Nb", "2n", 0, 0.247, 0.5], ["Nb", "2s", 0.5, 0, 0.1236], ["Nb", "2s", 0.5, 0, 0.3779], ["Nb", "4x", 0.2446, 0.5, 0.2475], ["In", "1h", 0.5, 0.5, 0.5], ["Sn", "1f", 0.5, 0.5, 0], ["Sn", "2q", 0, 0, 0.2498]]}}, "notes_on_the_results": {"notes": ["The formation energy is relative to bcc Ta, bcc Nb, tetragonal In and grey Sn.", "No lower state came from starting with parallel or opposed spins. The first, coarse run had moments, which died in the relaxation."]}, "run_times": {"relaxation_and_ground_state": ["The learned potential PET-MAD, first guess at the structure, which DFT may not use (16 atoms): 9 s on 4 vCPUs (Intel Xeon).", "r²SCAN single point, 2 runs (16 atoms): 15 s (120 k-points, light settings) and 20 s (36 k-points, spin-polarised) on 4 vCPUs (AMD EPYC).", "r²SCAN single point, 20 runs (16 atoms): from 12 s to 36 s (both of those: 120 k-points, spin-polarised, light settings) on 16 vCPUs (AMD EPYC), summing to 5.3 min.", "r²SCAN relaxation, 2 runs (16 atoms, 144 k-points, spin-polarised, 9 steps): 58 to 99 s each on 16 vCPUs (AMD EPYC).", "r²SCAN single point with band energies (16 atoms, 144 k-points, bands at 162 k-points): 19 s on 16 vCPUs (AMD EPYC).", "r²SCAN single point with density of states (16 atoms, 64 k-points, 512-point k-mesh for the density of states): 14 s on 16 vCPUs (AMD EPYC).", "r²SCAN+SOC single point with density of states (16 atoms, 64 k-points, 512-point k-mesh for the density of states): 60 s on 16 vCPUs (AMD EPYC).", "Together these used 2.6 vCPU-hours."]}}